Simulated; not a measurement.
{"material": "amorphous Si₁₉In₁₄As₇Se₆₀", "nominal_atomic_percent": {"As": 7.0, "In": 14.0, "Se": 60.0, "Si": 19.0}, "how_its_cells_were_made": "A learned potential (a NEP) cooled 6 melts of about 100 atoms (starting temperature 1200 K) at 0.7 K/ps, under 0.3 GPa, and another, PET-MAD, annealed them. VASP, in r²SCAN+rVV10 without spin, then relaxed each glass's atoms and volume at 0 K. The melts were cooled under a load, which was chosen to bring six trial glasses near their measured densities. So fast a quench leaves more disorder than a real glass has, and the composition may really crystallise or unmix.", "cell": "Number 3 of 6. One cell's values scatter about the glass's.", "atoms_in_the_cell": {"As": 7, "In": 13, "Se": 59, "Si": 19}, "structure": {"method": "A learned potential's quench, last relaxed in r²SCAN+rVV10 by our DFT code.", "cubic_cell_side_angstrom": 14.341, "positions_angstrom": {"As": [[12.96, 10.01, 12.65], [14.24, 10.74, 0.33], [11.02, 5.9, 2.31], [13.28, 10.78, 6.58], [14.12, 11.23, 4.28], [10.4, 13.2, 4.2], [13.05, 4.86, 7.27]], "In": [[7.4, 9.14, 12.41], [3.13, 5.62, 1.17], [5.62, 12.56, 2.19], [12.58, 13.11, 9.88], [11.93, 2.04, 2.57], [9.81, 8.02, 5.43], [5.92, 2.41, 6.43], [11.87, 0.28, 5.88], [8.88, 4.7, 5.32], [2.5, 12.58, 8.11], [6.03, 7.94, 2.34], [7.83, 13.09, 12.47], [2.2, 4.01, 6.31]], "Se": [[4.77, 1.91, 13.0], [6.41, 12.76, 10.37], [2.87, 9.57, 5.05], [4.84, 9.42, 12.17], [0.31, 6.67, 7.1], [8.96, 10.99, 13.61], [8.93, 10.39, 5.89], [2.39, 2.05, 1.61], [5.07, 0.72, 8.11], [2.76, 4.19, 8.83], [7.29, 10.48, 2.35], [2.82, 5.95, 4.67], [10.0, 4.56, 0.54], [6.17, 5.01, 6.07], [13.18, 5.65, 12.86], [9.86, 0.52, 2.57], [8.89, 6.62, 3.29], [5.78, 12.13, 5.21], [5.97, 0.8, 2.21], [9.68, 6.18, 7.22], [3.73, 7.45, 8.08], [13.51, 0.79, 11.11], [0.63, 5.19, 1.65], [11.37, 1.94, 7.79], [8.4, 8.58, 10.11], [1.67, 13.76, 13.74], [11.43, 4.23, 3.99], [4.43, 10.85, 8.37], [12.99, 2.28, 0.28], [9.71, 5.19, 11.28], [13.26, 4.24, 9.61], [6.95, 7.23, 14.23], [13.49, 13.07, 7.41], [8.61, 13.54, 7.53], [2.39, 13.42, 5.69], [10.92, 10.31, 2.14], [5.51, 4.99, 2.29], [10.48, 7.98, 13.26], [5.49, 12.73, 13.84], [11.98, 7.88, 9.79], [6.24, 8.16, 4.92], [10.34, 12.12, 10.56], [3.9, 2.49, 4.74], [1.42, 3.12, 12.72], [8.15, 2.01, 9.58], [14.21, 3.0, 6.23], [3.64, 8.32, 1.29], [3.13, 11.95, 2.48], [3.69, 5.82, 12.98], [14.13, 8.69, 1.58], [0.04, 11.47, 11.17], [1.14, 7.13, 10.7], [12.37, 7.91, 4.76], [8.41, 2.05, 5.55], [8.17, 1.05, 13.47], [0.92, 10.27, 8.07], [13.74, 0.58, 3.9], [11.59, 13.29, 14.0], [2.65, 13.88, 10.31]], "Si": [[3.02, 9.47, 7.33], [9.2, 1.39, 7.65], [10.91, 5.71, 13.14], [12.79, 9.52, 3.25], [12.37, 11.9, 1.3], [7.05, 10.25, 4.63], [0.83, 13.68, 11.63], [4.62, 4.68, 4.36], [12.65, 12.91, 3.41], [2.66, 1.51, 13.76], [7.04, 0.06, 9.0], [1.89, 6.26, 8.71], [13.38, 6.24, 10.65], [3.51, 11.73, 4.68], [6.08, 0.57, 14.31], [11.06, 11.52, 12.64], [10.09, 7.45, 11.02], [4.71, 7.7, 13.63], [0.67, 3.21, 0.58]]}}, "density": {"method": "The volume that VASP's r²SCAN+rVV10 gave after the learned potential's quench.", "known_error": "It was about 4% under the measured density in 32 chalcogenide glasses and films.", "g_per_cm3": 4.06}, "thermal_conductivity": {"method": "Calculated by the harmonic theory of Allen and Feldman, in r²SCAN+rVV10 without spin, by our plane-wave PAW DFT code. That relaxed the cell's atoms again at its volume, to 0.003 eV/Å, and found its force constants by perturbation theory, at 300 eV and Γ. They were interpolated to 4×4×4 wavevectors, with the long-ranged forces of the Born charges. A mode's diffusivity sums its couplings to the others by the heat flux, and we gave that sum's delta function a Gaussian's standard deviation of 0.48 meV, which is four spacings of the lower half of the modes. The modes have Bose–Einstein statistics, and the structure is frozen at every temperature. Anharmonicity, the long free paths of sound waves, any electrons' heat and a film's interfaces are left out.", "known_error": "It usually reads low, and it failed its check on changes. For about 35 chalcogenide glasses and films at room temperature, it gave a median of about 0.75 of the measured value, and 0.6 to 1.15 for eight in ten. Most bulk selenides read about 0.7, as did Ge₂Sb₂Te₅, the best-measured film, while one laboratory's films and two Te-rich glasses mostly read high. It followed the changes among bulk Ge–Ga–Se glasses, but among like tellurides it did worse than assuming none. Other temperatures are unchecked, and many such glasses soften or crystallise below 600 K.", "at_300_k_w_per_m_k": 0.132, "along_x_y_and_z_at_300_k_w_per_m_k": [0.138, 0.116, 0.142], "by_temperature_w_per_m_k": {"100 K": 0.114, "150 K": 0.123, "200 K": 0.127, "250 K": 0.13, "300 K": 0.132, "400 K": 0.134, "500 K": 0.134, "600 K": 0.135}}, "dielectric_response": {"method": "Perturbation theory in r²SCAN+rVV10 by our DFT code, on one shifted k-point, with the ions' part from the harmonic modes at Γ. One soft mode can dominate that part in a cell.", "known_error": "These weren't checked against measurements, and defect levels in a quenched cell's gap can inflate them. In 99 chalcogenide cells the electronic constant was a median 6% above that of a method in VASP, and the static one 9%.", "electronic_dielectric_constant": 5.74, "static_dielectric_constant": 8.99, "mean_born_charges_e": {"As": 0.82, "In": 2.65, "Se": -1.38, "Si": 2.16}}, "run_times": ["r²SCAN+rVV10 relaxation, perturbation theory with a field and Allen–Feldman sums in our DFT code (98 atoms): 885 s on 16 vCPUs (AMD EPYC)."]}